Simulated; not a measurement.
{"formula": "CsAuPSeS2", "space_group": "C2/m", "property": "spin–orbit splittings at the band edges", "method": {"name": "r²SCAN with spin–orbit coupling", "program": "dft", "known_error": "In our tests on 11 semiconductors with no atom heavier than tellurium, r²SCAN's split-off energies were typically 5% under the measured ones (in Carrier and Wei, arXiv:cond-mat/0403409), while its gaps are usually too narrow, and its spin splittings have had only one test against measurement (Sakano et al., arXiv:1205.3005)."}, "notes": ["The bands, and so the gap, were made self-consistent with spin–orbit coupling, with no atom moved.", "The crystal has an inversion, which with time reversal keeps every level twofold, so no band's spins are split.", "Coordinates of k are in the reciprocal axes of the conventional cell.", "The remaining notes are on the crystal's structure and ground state.", "The gap in r²SCAN+rVV10 is typically 20 to 30% too narrow, by our tests."], "values": {"r²SCAN_gap_without_the_coupling_eV": 1.79, "r²SCAN_gap_with_the_coupling_eV": 1.72, "valence_top_at": "zone-boundary point k = (0, 0, 0.5)", "conduction_bottom_at": "zone-boundary point k = (0, 0, 0.5)", "valence_spin_splitting_meV": 0, "valence_spin_splitting_coefficient_α_eV_Å": 0, "conduction_spin_splitting_meV": 0, "conduction_spin_splitting_coefficient_α_eV_Å": 0}, "structure": {"cell": {"a": 12.534, "b": 7.245, "c": 7.954, "beta": 112.33}, "sites": [["Cs", "4i", 0.2057, 0, 0.7169], ["Au", "4g", 0, 0.2635, 0], ["P", "4i", 0.4681, 0, 0.346], ["Se", "4i", 0.284, 0, 0.2232], ["S", "8j", 0.0485, 0.262, 0.3088]], "relaxed_in": "r²SCAN+rVV10", "starting_structure": "a calculated one from the Open Quantum Materials Database"}, "ground_state": {"method": "r²SCAN+rVV10", "program": "dft", "energy_above_hull_meV_per_atom": 2, "magnetic_order": "none"}, "notes_on_the_results": {"notes": ["Without the coupling, neither edge is a threefold level that lies clear of the other bands, so no split-off energy is given."]}, "run_times": {"this_property": ["r²SCAN single point, 2 runs (12 atoms): 11 s (30 k-points) and 29 s (5×5×5 k-mesh) on 4 vCPUs (Intel Xeon).", "r²SCAN single point with band energies (12 atoms, 30 k-points, bands at 75 k-points): 10 s on 16 vCPUs (Intel Xeon).", "r²SCAN single point with band energies, 2 runs (12 atoms, 30 k-points): 16 s (bands at 17 k-points) and 17 s (bands at 11 k-points) on 4 vCPUs (Intel Xeon).", "r²SCAN+SOC single point with band energies (12 atoms, 30 k-points, with a search for the band edges over many further k-points): 16 s on 16 vCPUs (Intel Xeon).", "Together these used 12 vCPU-minutes."]}}